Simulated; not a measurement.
{"formula": "Bi2SeS2", "space_group": "R-3m", "property": "Bader charges", "method": {"name": "r²SCAN+rVV10, with Bader's analysis of the density", "program": "our DFT code", "known_error": "In our tests on over 100 crystals, our DFT code's and VASP's mean charges of an element differed by 0.01 e in the median, and by about 0.3 e at most, in perchlorates, where our DFT code's match a calculation with all the electrons."}, "notes": ["A Bader charge is not an oxidation state: in a salt it's usually smaller, and in an alloy it also counts how the atoms share the space.", "Our own script averages the atoms' charges, and gives any maximum of the density on a bond between two like atoms of a non-metal or metalloid to those atoms.", "The values leave out spin–orbit coupling.", "The remaining notes are on the crystal's structure and ground state.", "The ground state's two gaps alone don't show whether spin–orbit coupling has inverted the bands.", "Without spin–orbit coupling, the gap in r²SCAN+rVV10 of a compound of Pb, Bi or Po can be far wider than the real one, as it is in PbTe and Bi₂Te₃.", "With spin–orbit coupling a gap in r²SCAN+rVV10 is usually too narrow, unless the bands are inverted, so it needn't be nearer the real one than the gap without."], "values": {"mean_charges_e": {"Bi": 1.26, "Se": -0.91, "S": -0.8}, "mean_basin_volumes_Å3": {"Bi": 23.0, "Se": 29.6, "S": 30.0}}, "structure": {"cell": {"a": 4.065, "c": 28.455}, "sites": [["Bi", "6c", 0, 0, 0.4027], ["Se", "3a", 0, 0, 0], ["S", "6c", 0, 0, 0.2147]], "relaxed_in": "r²SCAN+rVV10", "starting_structure": "a calculated one from the Alexandria database"}, "ground_state": {"method": "r²SCAN+rVV10", "program": "our DFT code", "energy_above_hull_meV_per_atom": 42, "magnetic_order": "none"}, "run_times": {"this_property": ["Our DFT code, r²SCAN+rVV10 single point with Bader charges (5 atoms, 392 k-points): 6 s on 4 vCPUs (AMD EPYC)."]}}